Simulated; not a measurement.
{"formula": "Bi3SbTe6", "space_group": "R-3m", "property": "a dopant's or impurity's charge states, levels and formation energy", "of": {"defect": "interstitial N"}, "series": ["Guests between the atoms in Bi3SbTe6 (R-3m)", "N between the atoms in different crystals"], "results": {"r²SCAN+rVV10": {"method": {"name": "r²SCAN+rVV10 supercell at one k-point, searched from several starting structures in PBEsol, corrected for its size, and set against HSE06's band edges, with the energies of the states that are stable or nearly so from a larger supercell of 120 atoms at four k-points", "program": "VASP 6.6.1 for the supercells and the alignment of the band edges, and our DFT code for the host's permittivities, gap in HSE06 and competing phases, with our own scripts for the search, the relaxations and the size correction", "known_error": "As it's run here, against 10 measured levels of interstitials (all in Si or Ge), this method was 0.08 eV off on average, or 7% of the gap (18% at worst), where guessing mid-gap is 27% off. Any that it didn't find in the gap (2) count as at its edge. That passed our mark. For impurities of all sorts it missed our pass mark in Ge, since it lacked over a fifth of the levels and it often mistook the change from one guest to another: 29 levels were 24% of the gap off on average, and mostly too high. The tests of the method as it's run here weren't blind: the calculation, and our rules for which values count, were refined after results on those cases had been seen, though nothing was fitted to them. Formation energies were checked only for 8 interstitial 3d metals in Si, and were 0.43 eV (16%) from measured ones on average, and mostly too low.", "formation_energies": "They are VASP's, all raised by 0.13 eV, which is our DFT code's difference from it on single points at a charge of −1, each with its own elements. That is because VASP's PAW files here are lighter."}, "values": {"host_band_gap_in_HSE06_eV": 0.7, "stable_charges": [0, -1], "further_charges_may_be_stable": true, "transition_levels": [{"charges": "0/-1", "above_valence_band_eV": null, "below_conduction_band_eV": null}], "formation_energy_with_fermi_level_at_valence_band_top_eV": {"+1": 3.93, "0": null, "-1": 3.74, "-3": 5.48}, "formation_energy_with_fermi_level_in_mid_gap_eV": 3.39, "growth_for_these_energies": {"favours_the_defect": "most", "chemical_potentials_from_elements_at_0_K_eV": {"N": -1.03}, "in_equilibrium_with": ["N₂ gas at 1000 K and 1 bar"]}}, "bader_charges": {"method": "Bader's partition of r²SCAN+rVV10's density in our DFT code, on VASP's structures and spins, in units of e. They are usually much smaller than formal charges.", "by_the_cell's_charge": {"−1": {"guest": -1.37, "nearest_neighbours": [{"element": "Bi", "count": 2, "mean_charge": 0.91, "in_the_perfect_crystal": 0.75}, {"element": "Sb", "count": 1, "mean_charge": 0.85, "in_the_perfect_crystal": 0.58}, {"element": "Te", "count": 1, "mean_charge": 0.07, "in_the_perfect_crystal": -0.6}]}}}, "second_code": {"method": "Our DFT code repeated the stable states in r²SCAN+rVV10 as single points on VASP's structures and spins, with its own PAW files and its own energies of the elements. It then searched each for a lower electronic state, with the spin free and the atoms held. The structures, the band edges, any change in a larger supercell and any hydrogen-like estimate are taken from the first calculation, so those aren't checked.", "formation_energy_from_the_elements_in_mid_gap": {"VASP_eV": 2.23, "dft_eV": 2.36, "difference_as_percent": 6.0}, "search_by_charge": {"−1": "It found no state more than 0.05 eV lower."}}}, "HSE06": {"method": {"name": "HSE06 supercell at one k-point, with the atoms relaxed from where r²SCAN+rVV10 left them after a search in PBEsol, and corrected for its size, with r²SCAN+rVV10's changes of energy in a larger supercell of 120 atoms at four k-points", "program": "Our DFT code, after the semilocal runs in VASP 6.6.1, with our own scripts for the search, the relaxations and the size correction", "known_error": "As it's run here, against 9 measured levels of interstitials (all in Si or Ge), this method was 0.13 eV off on average, or 12% of the gap (28% at worst), where guessing mid-gap is 26% off. Any that it didn't find in the gap (2) count as at its edge. That missed our pass mark, since it lacked over a fifth of the levels. It gave no value for 1 more. For impurities of all sorts it missed our pass mark in Ge, since it lacked over a fifth of the levels and it often mistook the change from one guest to another: 30 levels were 24% of the gap off on average, and mostly too high. The tests of the method as it's run here weren't blind: the calculation, and our rules for which values count, were refined after results on those cases had been seen, though nothing was fitted to them."}, "values": {"host_band_gap_eV": 0.72, "stable_charges": [0, -1], "further_charges_may_be_stable": true, "transition_levels": [{"charges": "0/-1", "above_valence_band_eV": null, "below_conduction_band_eV": null}]}}, "DD-RSH-CAM": {"method": {"name": "DD-RSH-CAM supercell at one k-point, with the atoms relaxed from where r²SCAN+rVV10 left them after a search in PBEsol, and corrected for its size, with r²SCAN+rVV10's changes of energy in a larger supercell of 120 atoms at four k-points", "program": "Our DFT code, after the semilocal runs in VASP 6.6.1, with our own scripts for the search, the relaxations and the size correction", "known_error": "As it's run here, against 9 measured levels of interstitials (all in Si or Ge), this method was 0.23 eV off on average, or 20% of the gap (54% at worst), and mostly too high, where guessing mid-gap is 26% off. Any that it didn't find in the gap (2) count as at its edge. That missed our pass mark, since it lacked over a fifth of the levels. It gave no value for 1 more. For impurities of all sorts it missed our pass mark in Ge, since it lacked over a fifth of the levels and it often mistook the change from one guest to another: 30 levels were 23% of the gap off on average, and mostly too high. The tests of the method as it's run here weren't blind: the calculation, and our rules for which values count, were refined after results on those cases had been seen, though nothing was fitted to them."}, "values": {"host_band_gap_eV": 0.56, "stable_charges": [0, -1], "further_charges_may_be_stable": true, "transition_levels": [{"charges": "0/-1", "above_valence_band_eV": null, "below_conduction_band_eV": null}]}}}, "agreement": "The functionals r²SCAN+rVV10, HSE06 and DD-RSH-CAM agree that this defect can turn negative (an acceptor level), and that it is stable at a charge of 0 and −1. A level counts here however deep it is, and needn't dope the crystal. Further charges may be stable in each. No level has a value in two of them. Levels that aren't settled in r²SCAN+rVV10, HSE06 and DD-RSH-CAM are left out of this comparison, and may differ more. These results aren't independent: the hybrids start from r²SCAN+rVV10's structures and spins, or from each other's, and try no other charge, and r²SCAN+rVV10 takes HSE06's band edges.", "formation_energy_from_the_elements_in_mid_gap": {"about": "The guest comes from its element at 0 K, and any atom that it replaces returns to its own, so no compound limits their chemical potentials. The Fermi level is in the middle of HSE06's gap, and each method has its own lowest charge there. The elements have r²SCAN's structures and magnetic orders in each method, but for weak moments and moves worth under 0.05 eV, and any change that r²SCAN found in a larger supercell is added in each. Unless it's noted otherwise, the r²SCAN and rev-vdW-DF2 values are VASP's, shifted by our DFT code's difference from it on single points in r²SCAN. The HSE06 value comes from the same code and supercells as its levels, with no dispersion forces. The rev-vdW-DF2 value comes from single points in VASP on r²SCAN's structures and spins, at each charge within 0.5 eV of the lowest in r²SCAN. HSE06's and rev-vdW-DF2's formation energies haven't been checked against measurements.", "r²SCAN+rVV10": {"program": "VASP, shifted towards our DFT code", "charge": -1, "energy_eV": 2.36}, "HSE06": {"no_value": "It isn't settled in this method."}, "rev-vdW-DF2": {"program": "VASP, shifted towards our DFT code", "charge": -1, "energy_eV": 2.27}, "agreement": {"on_the_sign": "they agree", "spread_eV": 0.09, "spread_as_percent_of_the_mean_size": 4}}, "explaining_quantities": {"about": "These are for the first supercell, and the charges that came out stable, except those whose energy is only an estimate. Each functional relaxes from the last one's structure, and stops once it's predicted to gain under 8 meV more (16 in r²SCAN, after its first step), so distances may be a few hundredths of an Å off its own minimum, or still the last one's. One k-point can split bonds that should be equal, by as much as 6% for a soft centre in a narrow gap, and so a splitting of that size doesn't show a real distortion. A guest's move off its site may be false too. Orbitals are Kohn–Sham ones at the supercell's one k-point, which misses the band edges, and count from that functional's own valence-band top with no correction for the cell's charge, so they aren't transition levels. The nearest atoms needn't all be bonded.", "host_band_edges_on_r²SCAN+rVV10's_structure_with_the_mean_potentials_aligned": {"r²SCAN+rVV10": {"valence_band_top_eV": 0.0, "conduction_band_bottom_eV": 0.53}, "HSE06": {"valence_band_top_eV": -0.16, "conduction_band_bottom_eV": 0.54}}, "host_static_permittivity_in_r²SCAN_principal_values": [25.4, 127.7, 127.7], "r²SCAN+rVV10": {"moments_and_shares": "within VASP's atomic spheres", "by_charge": {"-1": {"nearest_atoms_Å": {"Te": [2.07], "Sb": [2.19], "Bi": [2.44, 2.46]}, "largest_move_of_a_host_atom_Å": 0.6, "the_cell's_moment_μB": 0, "highest_filled_orbital": {"eV": -0.28, "percent_on_the_guest": 6}, "lowest_empty_orbital": {"eV": 0.89, "percent_on_the_guest": 4}}}}, "HSE06": {"moments_and_shares": "Hirshfeld's and Voronoi's, in our DFT code", "by_charge": {"-1": {"is_settled": false, "nearest_atoms_Å": {"Te": [2.05], "Sb": [2.17], "Bi": [2.43, 2.44]}, "largest_move_of_a_host_atom_Å": 0.59, "the_cell's_moment_μB": 0, "highest_filled_orbital": {"eV": -0.27, "percent_on_the_guest": 4}, "lowest_empty_orbital": {"eV": 1.17, "percent_on_the_guest": 3}}}}, "DD-RSH-CAM": {"moments_and_shares": "Hirshfeld's and Voronoi's, in our DFT code", "by_charge": {"-1": {"is_settled": false, "nearest_atoms_Å": {"Te": [2.05], "Sb": [2.18], "Bi": [2.44, 2.44]}, "largest_move_of_a_host_atom_Å": 0.59, "the_cell's_moment_μB": 0, "highest_filled_orbital": {"eV": -0.31, "percent_on_the_guest": 4}, "lowest_empty_orbital": {"eV": 0.99, "percent_on_the_guest": 4}}}}}, "structure": {"host": {"relaxed_in": "r²SCAN+rVV10", "relaxed_by": "our DFT code", "cell": {"a": 8.738, "c": 31.27}, "sites": [["Bi", "18h", 0.1658, 0.8342, 0.7317], ["Sb", "6c", 0, 0, 0.3973], ["Te", "3a", 0, 0, 0], ["Te", "6c", 0, 0, 0.2124], ["Te", "9e", 0.5, 0, 0], ["Te", "18h", 0.162, 0.838, 0.5479]], "starting_structure": "an ordered model of a disordered alloy, made by putting other elements into a structure from the Materials Project or the Crystallography Open Database and relaxing it with the learned potential PET-OMat"}, "defect_in_r²SCAN+rVV10": {"supercell_vectors_Å": [[-4.369, -2.523, -10.423], [8.738, 5.045, -10.423], [0.0, -15.135, 0.0]], "the_16_nearest_atoms_from_the_guest_by_charge_Å": {"-1": [["Te", 0.18, 0.03, -2.06], ["Sb", -1.8, 1.05, 0.7], ["Bi", 2.07, 1.11, 0.67], ["Bi", 0.06, -2.35, 0.71], ["Te", -2.18, -1.28, 2.46], ["Te", 0.08, 2.55, 2.44], ["Te", 2.34, -1.3, 2.46], ["Bi", -2.15, -1.3, -3.65], ["Te", -4.2, -0.03, -1.49], ["Te", -2.01, 3.73, -1.48], ["Te", -2.07, -3.72, -1.45], ["Bi", 0.14, 2.69, -3.65], ["Sb", 2.46, -1.31, -3.62], ["Te", 2.26, -3.7, -1.46], ["Te", 2.28, 3.75, -1.49], ["Te", 4.44, -0.01, -1.5]]}}}, "notes": {"on all the methods": ["Charges from +3 to −3 were calculated, in a supercell of 60 atoms whose images lie 11.6 Å apart. There, at one mean-value k-point, away from Γ, VASP relaxed 241 defect structures with PBEsol, and then, with r²SCAN+rVV10, the best at each charge that the defect held. A relaxation stops, often at its first step in the second functional, once it is predicted to gain under 4 meV more in the first or 8 meV in the second (16 after its first step), and that gain is counted. One that runs out of steps may have up to 50 meV left. The size correction (after Kumagai and Oba) uses a static permittivity of 25 to 128 by axis. Of the structures in PBEsol, 144 began from random places, at charges of +2, +1, 0, −1, −2 and −3, and 27 of these came to no usable end. An earlier best structure at each such charge was also relaxed further in PBEsol, towards a tolerance of 0.2 meV. Where PBEsol left other forms near the best there, the lowest few were relaxed in r²SCAN+rVV10 too. Last, 18 in PBEsol began from the best structure of a nearby charge. That stage, with its finds carried to nearby charges, lowered the first supercell's own state by 0.07 eV at −1.", "No sure result came of the search for a distortion that traps a hole at a charge of −3, so a lower state at a charge of −2 may have been missed.", "Only its likeliest places and some random ones were calculated, so a lower one may have been missed.", "A guest that takes a host atom's site, and leaves that atom between the others, can count as this defect too, but the search often misses such forms. The values aren't compared with those of the two as separate defects, which may cost less.", "Only the nearest neighbours are listed, so longer bonds may be left out.", "Every value leaves out spin–orbit coupling, which in r²SCAN+rVV10 narrows the host's gap by 0.46 eV (84%).", "The host was relaxed with its symmetry kept. On a coarser k-mesh that both codes took, VASP's gap with the supercell's PAW files differs from our DFT code's in HSE06 by −0.063 eV (−9.0%), and in DD-RSH-CAM by −0.051 eV (−9.0%). The conduction-band bottom is set by our DFT code's gap, so depths below it from VASP's cells would change by as much against VASP's own.", "DD-RSH-CAM's share of exact exchange comes from the electronic permittivity in r²SCAN, and wasn't made self-consistent. Fitted to the screening in the random-phase approximation on r²SCAN's bands, its inverse range is 1.16 Å⁻¹.", "Spin–orbit coupling closes the host's gap in r²SCAN, or nearly does, and may invert its bands, so that gap's change may understate how far the edges move.", "The search can still miss a lower structure. In 91 settled defects of a random sample, twelve further random starting structures at each charge that they held lowered the least energy at some Fermi level by over 0.1 eV in 11, in r²SCAN's first supercell. The median of those falls was 0.4 eV (17% of the gap), and the largest 1.9 eV. Counting unstable charges too, 27 of 424 states fell by over 0.1 eV. This record's search had one more round than was tested there, and how often that still misses a structure wasn't measured.", "At a charge of −1, the search's last stage replaced its earlier state, for a gain of under 0.5 eV. That earlier state could still be the lower in a larger supercell or a hybrid.", "To scale any error here, 0.1 eV is 14% of this crystal's gap in HSE06. The tests and other runs of ours that the methods' notes cite mostly used earlier builds of the programs."], "on r²SCAN+rVV10": ["Aligned by the mean electrostatic potential, HSE06's valence-band top lies 0.16 eV below r²SCAN+rVV10's, and its conduction-band bottom level with r²SCAN+rVV10's, whose gap is 0.53 eV with the supercell's settings. Unless it is said below, a deep level stays put while those edges move, so its depth changes by that edge's shift.", "With r²SCAN+rVV10, VASP also relaxed the states that are stable or nearly so in a larger supercell, of 120 atoms whose images lie 16.9 Å apart, and corrected them likewise. That changed their energies by −0.08 eV at +1, −0.07 eV at −1 and −0.02 eV at −3. In that cell they and the perfect crystal were last relaxed with four k-points in place of one, which by itself changed their energies by up to 0.11 eV. The results include those changes, while the structures are the first cell's. Any other charge takes the change of the nearest one that was repeated. Counting from the valence-band top, the first cell alone gave (0/−1) not settled.", "The level (0/−1) isn't settled: at a charge of 0, its hole might trap itself in so polar a crystal, and no distortion that would trap it was calculated. It isn't known whether the defect can turn positive.", "At a charge of −1, it has 1 Te at 2.07 Å, 1 Sb at 2.19 Å and 2 Bi at 2.45 Å.", "At a charge of +1 it or the atoms near it can rearrange, but the best such structure that was found misses being stable by 0.18 eV where it comes nearest: it has 2 Te at 2.09 Å and 1 Sb at 2.09 Å.", "From its element at 0 K, whatever else that would form, it costs 1.03 eV less.", "These further numbers aren't settled. A state at a charge of 0 isn't counted, since a carrier might trap itself more deeply. If it is counted, then by r²SCAN+rVV10's own states, at +3, +2, +1, 0, −1, −2 and −3, (0/−1) lies 0.05 eV above the valence-band top. At a charge of −2 the search for a trapped hole found one that is bound by 0.39 eV, but its level reached the gap's other edge, where this method can't follow it.", "These numbers aren't settled, and are only for information. With the Fermi level at the valence-band top, the formation energy came out at 3.74 eV or less at a charge of 0. A bound isn't a run's energy, but that of the next charge with a weakly bound carrier added.", "With the Fermi level at the valence-band top, the formation energy is 4.38 eV at a charge of +3 and 4.12 eV at +2. By these runs those charges are never stable, and in a larger cell the defect may not keep them.", "N₂ is taken as no richer than at 1000 K and 1 bar, and all else is at 0 K.", "The chemical potentials rest on energies at 0 K in r²SCAN+rVV10, by our DFT code, of the elements, the host and any competing phases, each relaxed within its symmetry and searched for lower magnetic states in small cells. Those phases were picked from lists of known and predicted crystals by earlier calculations and learned potentials' estimates, so one may have been missed. Unmeasured cells that seem to be only the host with a little of the guest weren't counted."], "on HSE06": ["Our DFT code then relaxed the perfect cell and seven of the defect's structures in HSE06, on the same lattice but without dispersion forces. The perfect cell's atoms moved by up to 0.04 Å, which gained 0.05 eV, and the defect's structures were given the same moves beforehand. The valence-band top and the gap of 0.72 eV are HSE06's by our DFT code for the crystal's own cell, whose atoms were relaxed likewise, but on a k-mesh and with its symmetry kept. That widened the gap by 0.02 eV.", "At each structure's end our DFT code searched for a lower electronic state, with the net spin free. The atoms were held in that search, so it can miss a state that is lower only once they have moved. For the states that count it found none more than 0.03 eV lower.", "With r²SCAN+rVV10, VASP also relaxed the states that are stable or nearly so in a larger supercell, of 120 atoms whose images lie 16.9 Å apart, and corrected them likewise. That changed their energies by −0.08 eV at +1, −0.07 eV at −1 and −0.02 eV at −3. In that cell they and the perfect crystal were last relaxed with four k-points in place of one, which by itself changed their energies by up to 0.11 eV. HSE06 wasn't run in that cell, and its energies at those charges are given the same changes. Any other charge takes the change of the nearest one that was repeated.", "As the Fermi level rises through the gap, the defect's charge goes from 0 to −1. (0/−1) isn't settled: at a charge of 0, its hole might trap itself in so polar a crystal, and no distortion that would trap it was calculated. It isn't known whether the defect can turn positive.", "Counting from the valence-band top, the study from r²SCAN+rVV10's energies, in HSE06's gap of 0.70 eV on r²SCAN's structure, has (0/−1) not settled.", "At a charge of −1, it has 1 Te at 2.05 Å, 1 Sb at 2.17 Å and 2 Bi at 2.44 Å.", "At a charge of +1 it can rearrange, but the best such structure that was found misses being stable by 0.01 eV where it comes nearest: it has 2 Te at 2.06 Å and 1 Sb at 2.07 Å.", "The defect's own relaxation in HSE06 gained 0.06 eV at +3, 0.03 eV at +2, 0.04 eV at +1, 0.03 eV at −1 and 0.04 eV at −3.", "These further numbers aren't settled. States at a charge of 0 and −2 aren't counted, since a carrier is held only weakly or loosely, and a distortion that wasn't calculated might trap it. If they are counted, then by HSE06's own states, at +3, +2, +1, 0, −1, −2 and −3, (0/−1) lies 0.04 eV above the valence-band top, and the uncounted state at a charge of −2 misses being stable by 0.34 eV. The energy of so spread an electron depends on the cell. At its one k-point, the perfect crystal's lowest empty level lies 0.51 eV above the conduction-band bottom, and the electron gains up to 0.06 eV by exchange with itself."], "on DD-RSH-CAM": ["Our DFT code then relaxed the perfect cell and seven of the defect's structures in DD-RSH-CAM, on the same lattice but without dispersion forces. The perfect cell's atoms moved by up to 0.02 Å, which gained 0.01 eV, and the defect's structures were given the same moves beforehand. The valence-band top and the gap of 0.56 eV are DD-RSH-CAM's by our DFT code for the crystal's own cell, whose atoms were relaxed likewise, but on a k-mesh and with its symmetry kept. That hardly changed the gap. DD-RSH-CAM's share of exact exchange falls from 100% at short range to 4% at long range, which is the inverse of the crystal's electronic permittivity, and is half way between at 0.4 Å.", "At each structure's end our DFT code searched for a lower electronic state, with the net spin free. The atoms were held in that search, so it can miss a state that is lower only once they have moved. For the states that count it found none more than 0.03 eV lower.", "With r²SCAN+rVV10, VASP also relaxed the states that are stable or nearly so in a larger supercell, of 120 atoms whose images lie 16.9 Å apart, and corrected them likewise. That changed their energies by −0.08 eV at +1, −0.07 eV at −1 and −0.02 eV at −3. In that cell they and the perfect crystal were last relaxed with four k-points in place of one, which by itself changed their energies by up to 0.11 eV. DD-RSH-CAM wasn't run in that cell, and its energies at those charges are given the same changes. Any other charge takes the change of the nearest one that was repeated.", "As the Fermi level rises through the gap, the defect's charge goes from 0 to −1. (0/−1) isn't settled: at a charge of 0, its hole might trap itself in so polar a crystal, and no distortion that would trap it was calculated. It isn't known whether the defect can turn positive.", "Counting from the valence-band top, the study from r²SCAN+rVV10's energies, in HSE06's gap of 0.7 eV, has (0/−1) not settled.", "At a charge of −1, it has 1 Te at 2.05 Å, 1 Sb at 2.18 Å and 2 Bi at 2.44 Å.", "At a charge of +1 it can rearrange, but the best such structure that was found misses being stable by 0.24 eV where it comes nearest: it has 2 Te at 2.07 Å and 1 Sb at 2.08 Å.", "The defect's own relaxation in DD-RSH-CAM gained 0.04 eV at +3, 0.02 eV at +2, 0.02 eV at +1, 0.03 eV at −1 and 0.04 eV at −3.", "These further numbers aren't settled. States at a charge of 0 and −2 aren't counted, since a carrier is held only weakly or loosely, and a distortion that wasn't calculated might trap it. If they are counted, then by DD-RSH-CAM's own states, at +3, +2, +1, 0, −1, −2 and −3, (0/−1) lies 0.04 eV inside the valence band, the uncounted state at a charge of −2 misses being stable by 0.33 eV and the uncounted state at a charge of 0 misses being stable by 0.04 eV. The energy of so spread an electron depends on the cell. At its one k-point, the perfect crystal's lowest empty level lies 0.52 eV above the conduction-band bottom, and the electron gains up to 0.06 eV by exchange with itself."]}, "run_times": ["HSE06 single point, with a search for lower states, in our DFT code (60 atoms): 1,757 s on 8 vCPUs (Intel Xeon).", "HSE06 relaxation, with a search for lower states, in our DFT code, 8 runs (60 to 61 atoms): 611 to 3,976 s each on 8 vCPUs (AMD EPYC, Intel Xeon).", "HSE06 band edges of the host in our DFT code, 2 runs (20 atoms): 75 to 80 s each on 16 vCPUs (AMD EPYC, Intel Xeon).", "HSE06 relaxation of the host's own cell in our DFT code (20 atoms): 63 s on 8 vCPUs (AMD EPYC).", "DD-RSH-CAM single point, with a search for lower states, in our DFT code (60 atoms): 776 s on 8 vCPUs (AMD EPYC).", "DD-RSH-CAM relaxation, with a search for lower states, in our DFT code, 8 runs (60 to 61 atoms): 660 to 5,347 s each on 8 vCPUs (AMD EPYC, Intel Xeon).", "DD-RSH-CAM band edges of the host in our DFT code, 2 runs (20 atoms): 92 to 110 s each on 16 vCPUs (AMD EPYC, Intel Xeon).", "DD-RSH-CAM relaxation of the host's own cell in our DFT code (20 atoms): 223 s on 8 vCPUs (Intel Xeon).", "HSE06 single point of a reference in our DFT code (2 atoms): 8 s on 8 vCPUs (AMD EPYC).", "r²SCAN+rVV10 single point, with a search for lower states, in our DFT code, 2 runs (60 to 61 atoms): 95 to 102 s each on 8 vCPUs (AMD EPYC).", "r²SCAN+rVV10 single point of a reference in our DFT code (2 atoms): 3 s on 8 vCPUs (AMD EPYC)."]}